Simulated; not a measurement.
{"formula": "Ti5Nb2Rh", "space_group": "Fmm2", "property": "plasma frequency and Fermi velocity", "method": {"name": "r²SCAN", "program": "The DFT code and BoltzTraP2 26.3.1", "known_error": "In our tests on 28 metals, its plasma frequencies missed the measured ones by 13% in the median and were mostly too high, most of all in the magnets Fe and FeSn, at 1.7 and 2.6 times the measured."}, "notes": ["BoltzTraP2 interpolated the bands from 280 irreducible k-points. The sums over the Fermi surface are at 300 K, without spin–orbit coupling. The plasma frequency is Drude's, unscreened. All electrons are taken to have one mean free path λ, which isn't calculated. Correlations that make electrons heavier are left out."], "structure": {"cell": {"a": 6.454, "b": 8.97, "c": 9.135}, "sites": [["Ti", "4a", 0, 0, 0], ["Ti", "8b", 0.25, 0.25, 0.0282], ["Ti", "8d", 0.2415, 0, 0.2694], ["Nb", "8c", 0, 0.238, 0.7837], ["Rh", "4a", 0, 0, 0.5238]], "relaxed_in": "r²SCAN", "starting_structure": "a calculated one from the Alexandria database"}, "values": {"plasma_frequency_eV": 4.47, "rms_fermi_velocity_1e5_m_per_s": 3.08, "resistivity_times_mean_free_path_1e-16_ohm_m2": 8.72, "lowest_plasma_frequency_eV": 4.14, "highest_plasma_frequency_eV": 4.63, "resistivity_times_mean_free_path_along_best_axis_1e-16_ohm_m2": 7.81, "resistivity_times_mean_free_path_along_worst_axis_1e-16_ohm_m2": 9.76}, "ground_state": {"method": "r²SCAN", "program": "dft", "energy_above_hull_meV_per_atom": 92, "magnetic_order": "none"}, "notes_on_the_results": {"notes": ["The plasma frequency is 4.63 eV along a, 4.61 along c and 4.14 along b, with a root mean square of 4.47. On their own k-mesh, these sums have 1.33 states per eV and atom at the Fermi level.", "The resistivity times λ is 7.81 × 10⁻¹⁶ Ω m² along a, 8.82 along c and 9.76 along b, with a harmonic mean of 8.72."]}, "run_times": {"this_property": ["r²SCAN single point with band energies (8 atoms, 7×7×7 k-mesh, bands at 106 k-points): 35 s on 4 vCPUs (AMD EPYC).", "r²SCAN single point with band energies, 2 runs (8 atoms, 7×7×7 k-mesh): 7 s (bands at 280 k-points) and 20 s (bands at 320 k-points) on 16 vCPUs (AMD EPYC).", "BoltzTraP2, band interpolation and Boltzmann transport, 2 runs (8 atoms, 9 bands): 4 s (106 irreducible k-points) and 5 s (280 irreducible k-points) on 4 vCPUs (AMD EPYC).", "Together these used 10 vCPU-minutes."]}}